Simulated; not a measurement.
{"formula": "Pd12Pt3In", "space_group": "P4/mmm", "property": "magnetocrystalline anisotropy and orbital moments", "method": {"name": "r²SCAN with spin–orbit coupling, in the projected form, by second variation, summed by tetrahedra, without the spins' canting", "program": "dft", "known_error": "On 20 ferromagnetic metals in our tests, given their measured structures and orders, it had the measured easy direction for 16 and the anisotropy constant within a factor of two for 10, but another order can reverse its sign. r²SCAN has no unique form for spins that can tilt. On 60 random magnets with small cells, in the DFT code but with smearing, older PAW data and coarser k-meshes, the spin–orbit part in its multicollinear form, which we trust less, differed from the projected form's by a median of 21%, and had the other sign for 6."}, "notes": ["With so heavy an element, second variation can be a third off a self-consistent result.", "The anisotropy is for 0 K, and includes the dipolar energy. We haven't tested the orbital moments against measurements.", "An element's sites are numbered as they come in the structure.", "The remaining notes are on the crystal's structure and ground state.", "The magnetic orders were compared without spin–orbit coupling, which is strong on Pt, and can change which is lowest."], "caution": "The crystal's structure or ground state is in some doubt; see the notes after the results.", "structure": {"cell": {"a": 3.93, "c": 15.773}, "sites": [["Pd", "1a", 0, 0, 0], ["Pd", "1b", 0, 0, 0.5], ["Pd", "2g", 0, 0, 0.2475], ["Pd", "4i", 0, 0.5, 0.1231], ["Pd", "4i", 0, 0.5, 0.3717], ["Pt", "1c", 0.5, 0.5, 0], ["Pt", "2h", 0.5, 0.5, 0.2458], ["In", "1d", 0.5, 0.5, 0.5]], "relaxed_in": "r²SCAN", "starting_structure": "a calculated one from the Alexandria database"}, "values": {"anisotropy_constant_MJ_per_m3": -1.02, "anisotropy_energy_meV_per_magnetic_atom": -0.15, "easy_plane_at_right_angles_to": "c", "direction_is_clear_of_the_k_point_error": true, "spin_magnetisation_T": 0.13, "orbital_moments_μB": {"spins along c": {"Pd1": -0.001, "Pd2": 0.001, "Pd3": 0.0, "Pd4": 0.02, "Pd5": 0.008, "Pt1": 0.14, "Pt2": 0.077}, "spins along a": {"Pd1": 0.025, "Pd2": 0.005, "Pd3": 0.013, "Pd4": 0.006, "Pd5": 0.003, "Pt1": 0.12, "Pt2": 0.1}}}, "ground_state": {"method": "r²SCAN", "program": "dft", "energy_above_hull_meV_per_atom": 12, "magnetic_order": "ferromagnetic", "kind_of_order_is_decided_in_this_method": false}, "notes_on_the_results": {"notes": ["Spin–orbit coupling is added to the collinear state by second variation. In r²SCAN the spin moments within atomic spheres are Pd1 0.33, Pd2 0.05, Pd3 0.18, Pd4 0.27, Pd5 0.08, Pt1 0.32, Pt2 0.19 μB. The magnetic atoms are taken to be those of Pd1, Pd3, Pd4, Pt1 and Pt2.", "The spins lie in the plane at right angles to c. Along c they cost 0.155 meV per magnetic atom more, so K = −1.02 MJ/m³, to within about 0.33 from the k-points and how they are summed.", "In meV per magnetic atom, the energy along a less that along c is made of −0.055 from spin–orbit coupling in second variation with smearing, −0.099 from removing the smearing and +0.000 from the dipolar fields between the atoms (without a sample's shape). Half the change in each element's spin–orbit energy is Pd −0.003, Pt −0.041, In +0.000. That splits what two elements cause together equally between them, and would add up to the first part if second order were exact. The shares leave out what removing the smearing adds, so they are at best a rough guide to which element causes the anisotropy.", "Orbital moments are means over a site's atoms, projected on orthogonalised (Löwdin) atomic orbitals, in second variation, and positive where parallel to the atom's spin.", "The anisotropy field 2|K|/M would be 20.2 T, but no field, magnetic hardness or energy product is given as a value where μ₀M is under 0.2 T.", "The dipolar part is summed over the spin density of the run without spin–orbit coupling. It leaves out each atom's field on itself, taking an atom to be all the points that lie nearest to it.", "In its projected form, r²SCAN sees the spin density only along the direction that is being tested, so a tilt of the spins away from that direction has no exchange field. Symmetry lets the spins cant when they lie along some of these directions. The projected form leaves out the energy of that canting, which can exceed the whole anisotropy, and reverse its sign.", "The finest k-mesh has 5,400 points. The directions' energies are summed on it by tetrahedra, which have no smearing but converge more slowly with the k-mesh. The density, the spin and orbital moments and the elements' shares have a Gaussian smearing of 0.1 eV. The PAW data and the cutoff, of 627 eV, are the defaults of the DFT code.", "The remaining notes are on the crystal's structure and ground state.", "The magnetic order is undecided, since the lowest states are too close to rank with confidence. DFT often gives a metal weak moments that the real one lacks, so this one's may not be real.", "Spin–orbit coupling takes the ground state's largest spin moment from 0.34 to 0.06 μB."]}, "run_times": {"this_property": ["r²SCAN single point (16 atoms, 200 k-points, spin-polarised): 45 s on 8 vCPUs (Intel Xeon).", "NumPy and SciPy, dipolar sum over the spin density: 8 s on 8 vCPUs (Intel Xeon).", "r²SCAN single point with force-theorem magnetic anisotropy, continued from the converged state, 2 runs (16 atoms, 200 k-points, spin-polarised): 5.5 min (1,600-point k-mesh for the non-self-consistent bands) and 18 min (5,400-point k-mesh for the non-self-consistent bands) on 8 vCPUs (Intel Xeon).", "Together these used 3.3 vCPU-hours."]}}